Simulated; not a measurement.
{"formula": "V(SeO3)2", "space_group": "P2_1/c", "property": "magnetic ground state among collinear orders", "method": {"name": "r²SCAN+U (U = 1 eV on V)", "program": "dft", "known_error": "On oxides and halides with a U in our tests, it told rightly whether a magnet has a net moment or is an antiferromagnet in 158 of 184, missed measured ordered moments by 0.3 μB on average, and gave an order to 10 of 11 that really have none. Its competing phases and elements may have used any of our builds. Put on one zero, their energies agreed within 0.13 meV per atom in nine of ten, but about one magnetic run in fifty ended in another state."}, "notes": ["The moments are spins alone, and a site's is that within a sphere whose radius is about 0.4 of its atom's shortest bond.", "A U can give moments to a compound with one d electron that really has none, as it does the metal SrVO₃, and VO₂, whose ions really pair."], "caution": "Some of these results are doubtful; see the notes after them.", "values": {"magnetic_order": "ferromagnetic", "kind_of_order_is_decided_in_this_method": true, "net_moment_μB_per_formula_unit": 1.0, "magnetisation_T": 0.086, "site_moments_μB": {"V": 0.81}, "list_of_orders": [{"order": "parallel spins", "energy_meV_per_magnetic_atom": 0}, {"order": "spins opposed in all of the V–V pairs at 5.18 Å, all at 5.70 Å and none at 6.96 Å", "energy_meV_per_magnetic_atom": 1.0}, {"order": "spins opposed in none of the V–V pairs at 5.18 Å, half at 5.70 Å and none at 6.96 Å", "energy_meV_per_magnetic_atom": 1.6}, {"order": "spins opposed in none of the V–V pairs at 5.18 Å, half at 5.70 Å and all at 6.96 Å", "energy_meV_per_magnetic_atom": 1.7}]}, "structure": {"cell": {"a": 5.179, "b": 6.961, "c": 9.036, "beta": 123.98}, "sites": [["V", "2a", 0, 0, 0], ["Se", "4e", 0.3104, 0.1726, 0.7983], ["O", "4e", 0.1982, 0.0943, 0.2426], ["O", "4e", 0.28, 0.1611, 0.9781], ["O", "4e", 0.2939, 0.7049, 0.5868]], "relaxed_in": "r²SCAN+U (U = 1 eV on V)", "starting_structure": "a guess, made by putting other elements into another crystal's structure, and relaxing or resizing it with learned potentials"}, "ground_state": {"method": "r²SCAN+U", "program": "dft", "energy_above_hull_meV_per_atom": 0}, "notes_on_the_results": {"notes": ["By their coarse meshes of k-points, the list's energies can be several meV off.", "This is the lowest state found from 11 collinear starts. The list's distances and energies, per V, are from rougher runs with fewer k-points, on the structure relaxed from parallel spins. With the full k-points, and relaxed only where that promised a gain, the best other state lies 1.0 meV per V higher. The gap depends on the magnetic order: on the k-points of the final runs in r²SCAN+U, an order with opposed spins at +1.0 meV per V has a gap about 0.4 eV wider than the given order's. The list leaves out further states, from +1.9 up.", "The electrons with a U may settle in several states, and this is the lowest that a search found in this cell."]}}